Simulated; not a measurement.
{"formula": "C11H21NO4", "space_group": "P2_1", "property": "orbital make-up of the electronic states", "method": {"name": "r²SCAN+rVV10, with Löwdin's projections of the states", "program": "our DFT code", "known_error": "In our tests on 61 crystals, our DFT code and VASP agreed within 0.05 eV on a centre and 1 point on a share nine times in ten, but another choice of orbitals often changes a share by 10 to 60% of itself, and typically moves a centre by 0.1 eV, or by 0.3 for an early metal's d and 0.7 for a metal's p."}, "notes": ["Our DFT code projects the states on free atoms' orbitals, made orthogonal by Löwdin's method, and our own script averages over energy, so counts and shares are approximate.", "A shell's centre is the mean energy of the middle 80% of its filled states, over all its element's atoms, and its marks are the means around their 10% and 90% points. Its count includes its share of the bonds, so a formally empty shell has one too.", "Energies are from the valence-band top, and states are counted down to −12 eV. A shell may have gaps between its marks, so its centre is a mean and needn't be a level. Weight in a distant band can pull a mark far out, and the centre too.", "The shares of the highest filled and the lowest empty state are means over any states that are degenerate with them. Those within 0.3 eV can differ, since a flatter band nearby can outweigh that state.", "The rest of the states lies in shells that aren't named, such as most elements' outer s, or in no orbital, as between the atoms.", "The remaining notes are on the crystal's structure and ground state.", "In a crystal of molecules, the gap in r²SCAN+rVV10 was typically 35 to 45% narrower than by G₀W₀ in our tests."], "caution": "Some of these results are doubtful; see the notes after them.", "values": {"filled_shells": {"C 2p": {"electrons_per_atom": 2.8, "centre_eV": -4.64, "lower_mark_eV": -8.2, "upper_mark_eV": -2.1}, "H 1s": {"electrons_per_atom": 0.7, "centre_eV": -4.66, "lower_mark_eV": -8.9, "upper_mark_eV": -2.1}, "O 2p": {"electrons_per_atom": 4.7, "centre_eV": -3.54, "lower_mark_eV": -8.1, "upper_mark_eV": -0.7}, "N 2p": {"electrons_per_atom": 3.4, "centre_eV": -4.56, "lower_mark_eV": -10.0, "upper_mark_eV": -0.1}}, "shares_within_0.3_eV_of_the_valence_band_top_percent": {"O 2p": 39, "N 2p": 32, "C 2p": 19, "H 1s": 7, "the rest": 3}, "shares_within_0.3_eV_of_the_conduction_band_bottom_percent": {"C 2p": 39, "H 1s": 19, "O 2p": 17, "N 2p": 6, "the rest": 19}, "shares_of_the_highest_filled_state_percent": {"O 2p": 43, "N 2p": 30, "C 2p": 18, "H 1s": 7, "the rest": 3}, "shares_of_the_lowest_empty_state_percent": {"H 1s": 35, "C 2p": 23, "O 2p": 8, "N 2p": 2, "the rest": 32}}, "structure": {"cell": {"a": 5.638, "b": 11.832, "c": 8.924, "beta": 106.82}, "sites": [["C", "2a", 0.0144, 0, 0.106], ["C", "2a", 0.0446, 0.6819, 0.0431], ["C", "2a", 0.0519, 0.0618, 0.9656], ["C", "2a", 0.1148, 0.5155, 0.3154], ["C", "2a", 0.3151, 0.3452, 0.672], ["C", "2a", 0.3221, 0.0574, 0.9686], ["C", "2a", 0.3254, 0.4537, 0.5822], ["C", "2a", 0.3626, 0.2335, 0.4445], ["C", "2a", 0.3633, 0.3416, 0.3523], ["C", "2a", 0.3775, 0.873, 0.6563], ["C", "2a", 0.4594, 0.2519, 0.6199], ["H", "2a", 0.0182, 0.7255, 0.1443], ["H", "2a", 0.0581, 0.2269, 0.0624], ["H", "2a", 0.092, 0.915, 0.114], ["H", "2a", 0.0797, 0.1519, 0.4894], ["H", "2a", 0.103, 0.0471, 0.2126], ["H", "2a", 0.1225, 0.3192, 0.653], ["H", "2a", 0.1827, 0.4936, 0.9048], ["H", "2a", 0.1519, 0.7638, 0.7076], ["H", "2a", 0.24, 0.6837, 0.0476], ["H", "2a", 0.2077, 0.519, 0.609], ["H", "2a", 0.2521, 0.3262, 0.2324], ["H", "2a", 0.2406, 0.8698, 0.5404], ["H", "2a", 0.3538, 0.1053, 0.8721], ["H", "2a", 0.3798, 0.9699, 0.9616], ["H", "2a", 0.3929, 0.3614, 0.7972], ["H", "2a", 0.344, 0.7739, 0.3506], ["H", "2a", 0.3843, 0.9604, 0.6979], ["H", "2a", 0.4342, 0.0952, 0.078], ["H", "2a", 0.4493, 0.1724, 0.6802], ["H", "2a", 0.482, 0.1733, 0.407], ["H", "2a", 0.5166, 0.4856, 0.6169], ["O", "2a", 0.0201, 0.5985, 0.359], ["O", "2a", 0.1022, 0.4943, 0.1664], ["O", "2a", 0.1141, 0.1908, 0.4009], ["O", "2a", 0.3102, 0.7993, 0.7618], ["N", "2a", 0.2457, 0.4345, 0.4129]], "relaxed_in": "r²SCAN+rVV10", "starting_structure": "a measured one from the Crystallography Open Database"}, "ground_state": {"method": "r²SCAN+rVV10", "program": "our DFT code", "energy_above_hull_meV_per_atom": 119, "magnetic_order": "none"}, "notes_on_the_results": {"notes": ["What a shell has below the lowest energy that is counted, as in the 2s bands of N, O and F, is left out, so its count can be short. That limit may run through a band here, so the marks and centres of N 2p may depend on it.", "The remaining notes are on the crystal's structure and ground state.", "Its volume ends 6% smaller than in the measured structure from which it began. The calculation leaves out thermal and zero-point expansion."]}, "run_times": {"this_property": ["Our DFT code, r²SCAN+rVV10 single point with density of states (74 atoms, 45 k-points, 385-point k-mesh for the density of states): 2.0 min on 16 vCPUs (AMD EPYC)."]}}